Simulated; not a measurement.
{"formula": "HfTi2NiPd3As4", "space_group": "Pm", "property": "Bader charges", "method": {"name": "r²SCAN, with Bader's analysis of the density", "program": "our DFT code", "known_error": "In our tests on over 100 crystals, our DFT code's and VASP's mean charges of an element differed by 0.01 e in the median, and by about 0.3 e at most, in perchlorates, where our DFT code's match a calculation with all the electrons."}, "notes": ["Sites are numbered by element in the order of the structure's list, and are given only where an element's atoms differ by 0.05 e or more.", "A Bader charge is not an oxidation state: in a salt it's usually smaller, and in an alloy it also counts how the atoms share the space.", "Our own script averages the atoms' charges, and gives any maximum of the density on a bond between two like atoms of a non-metal or metalloid to those atoms.", "Electrons between the atoms, as in an electride, count as an atom's unless the density has a maximum there.", "The values leave out spin–orbit coupling."], "caution": "The crystal's structure or ground state is in some doubt; see the notes after the results.", "values": {"mean_charges_e": {"Hf": 1.77, "Ti": 1.46, "Ni": -0.1, "Pd": -0.51, "As": -0.77}, "charges_of_unlike_sites_e": {"Pd1": -0.54, "Pd2": -0.59, "Pd3": -0.4, "As1": -0.74, "As2": -0.93, "As3": -0.81, "As4": -0.58}, "mean_basin_volumes_Å3": {"Hf": 13.4, "Ti": 10.6, "Ni": 12.9, "Pd": 17.7, "As": 20.4}}, "structure": {"cell": {"a": 6.408, "b": 3.819, "c": 7.434, "beta": 90.05}, "sites": [["Hf", "1a", 0, 0, 0], ["Ti", "1b", 0.0786, 0.5, 0.6195], ["Ti", "1b", 0.5673, 0.5, 0.4885], ["Ni", "1b", 0.1683, 0.5, 0.2531], ["Pd", "1a", 0.3796, 0, 0.7382], ["Pd", "1a", 0.9145, 0, 0.3695], ["Pd", "1b", 0.6758, 0.5, 0.8728], ["As", "1a", 0.3096, 0, 0.4027], ["As", "1a", 0.7918, 0, 0.678], ["As", "1b", 0.2828, 0.5, 0.9449], ["As", "1b", 0.7606, 0.5, 0.1943]], "relaxed_in": "r²SCAN", "starting_structure": "a calculated one from the Open Quantum Materials Database"}, "ground_state": {"method": "r²SCAN", "program": "our DFT code", "energy_above_hull_meV_per_atom": 32, "magnetic_order": "none"}, "notes_on_the_results": {"notes": ["The remaining notes are on the crystal's structure and ground state.", "The ground state's bands, in r²SCAN, touch or overlap only slightly, and that functional can close a real gap."]}, "run_times": {"this_property": ["Our DFT code, r²SCAN single point with Bader charges (11 atoms, 480 k-points): 38 s on 16 vCPUs (AMD EPYC)."]}}